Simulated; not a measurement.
{"formula": "Ag2ScInO4", "space_group": "P-3m1", "property": "point defect", "of": {"defect": "Sn on In's site"}, "method": {"name": "r²SCAN supercell at one k-point, searched from several starting structures in PBEsol, corrected for its size, and set against HSE06's band edges", "program": "VASP 6.6.1, with our DFT code for the band edges and the permittivity, and pydefect 0.10.1 for the correction"}, "notes": ["Charges from +1 to −1 were calculated, in a supercell of 72 atoms whose images lie 9.7 Å apart. There, at one mean-value k-point, away from Γ, VASP relaxed nine defect structures with PBEsol, and then, with r²SCAN, the best at each charge that the defect held. A relaxation stops, often at its first step in the second functional, once it is predicted to gain under 4 meV more in the first or 8 meV in the second, and that gain is counted. One that runs out of steps may have up to 50 meV left. The size correction (after Kumagai and Oba) uses a static permittivity of 7.9 to 11.8 by axis.", "Only the nearest neighbours are listed, so longer bonds may be left out.", "The remaining notes are on the crystal's structure and ground state.", "r²SCAN puts Cu's and Ag's filled d levels too high, so such a compound's gap is typically 0.8 to 1.5 eV too narrow, and can close."], "caution": "Some of these results are doubtful; see the notes after them.", "values": {"host_band_gap_eV": 2.18, "stable_charges": [1, 0], "transition_levels": [{"charges": "+1/0", "above_valence_band_eV": 2.13, "below_conduction_band_eV": 0.05, "kind": "shallow donor"}], "formation_energy_with_fermi_level_at_valence_band_top_eV": {"+1": -0.9, "0": 1.23}, "formation_energy_with_fermi_level_in_mid_gap_eV": 0.19, "growth_for_these_energies": {"chemical_potentials_from_elements_at_0_K_eV": {"Sn": -4.23, "In": -3.59}, "in_equilibrium_with": ["elemental Ag", "solid AgInO₂ from the Materials Project", "solid In₂O₃ from the Materials Project", "solid SnO₂ from the Materials Project"]}}, "structure": {"cell": {"a": 3.243, "c": 12.524}, "sites": [["Ag", "2d", "1/3", "2/3", 0.246], ["Sc", "1a", 0, 0, 0], ["In", "1b", 0, 0, 0.5], ["O", "2d", "1/3", "2/3", 0.0805], ["O", "2d", "1/3", "2/3", 0.4126]], "relaxed_in": "r²SCAN", "starting_structure": "a calculated one from the Open Quantum Materials Database"}, "ground_state": {"method": "r²SCAN", "program": "our DFT code", "energy_above_hull_meV_per_atom": 3, "magnetic_order": "none"}, "notes_on_the_results": {"notes": ["Aligned by the mean electrostatic potential, HSE06's valence-band top lies 0.64 eV below r²SCAN's, and its conduction-band bottom 0.29 eV above r²SCAN's, whose gap is 1.26 eV with the supercell's settings. Unless it is said below, a deep level stays put while those edges move, so its depth changes by that edge's shift.", "The level (+1/0) is shallow: no deeper state of its electron was found by a search that began in PBEsol, and a hydrogen-like model with a calculated band mass of 0.4 free-electron masses binds it by roughly 0.052 eV.", "At a charge of +1, it has 6 O at 2.08 Å, where In had 6 O at 2.17 Å.", "By these energies the crystal can't form from O₂ at 1000 K and 1 bar (−1.10 eV for O), so, of the growths that its competing phases allow, the one that needs the least of that gas is taken, whether or not it is the best. These energies put the crystal 3 meV per atom above its competing phases of other formulas, which is within the functional's error, so it is taken as level with them, which narrows the chemical potentials' range or fixes them.", "At a charge of −1 the extra electrons spread widely from each of the search's usual starting structures that settled in PBEsol, whose conduction band lies too low. So three distorted starting structures were relaxed again at a k-point where that band lies 0.80 eV higher. None gave a settled structure with those electrons localised in the gap. A DX centre isn't ruled out.", "With the Fermi level less than 0.90 eV above the valence-band top its energy is below zero, so it would form until it had pushed the Fermi level back."], "on_the_method": {"known_error": "Twenty donors' levels were 0.15 eV from measured ones on average, but the seven deeper than 0.1 eV were 0.4 off and the worst 1.4; formation energies were 0.5 eV off for Schottky and Frenkel pairs, nearly all in halides, and a like calculation of neutral oxygen vacancies was 0.8 eV off."}}, "run_times": {"this_property": ["Our DFT code, r²SCAN single point (8 atoms, 98 k-points): 7 s on 4 vCPUs (Intel Xeon).", "Our DFT code, HSE06 single point with band energies (8 atoms, 225 k-points, bands at 2 k-points): 63 s on 16 vCPUs (AMD EPYC).", "Our DFT code, r²SCAN single point with band energies (8 atoms, 225 k-points, bands at 4 k-points): 7 s on 4 vCPUs (Intel Xeon).", "Our DFT code, r²SCAN DFPT Γ-point phonons, permittivity and Born charges with their ground state (8 atoms, 225 k-points, further k-points of its own for the field's response): 25 s on 16 vCPUs (AMD EPYC).", "pydefect, finite-size charge corrections, 8 runs: 2 to 3 s each on 4 vCPUs (Intel Xeon), summing to 20 s.", "Its runs, timed or not, include those on the perfect crystal, and any on an element, but not those behind its hull of competing phases."]}}